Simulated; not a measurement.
{"formula": "CaLaNi", "space_group": "Immm", "property": "relaxed structure and formation energy", "method": {"name": "r²SCAN+rVV10", "program": "dft", "known_error": "On layered crystals in our tests, it missed measured formation enthalpies by 0.08 eV per atom and volumes by 1.9% on average. Its competing phases and elements may have used any of our builds. Put on one zero, their energies agreed within 0.13 meV per atom in nine of ten, but about one magnetic run in fifty ended in another state."}, "notes": ["A learned potential took the relaxation's first steps, and DFT finished it. No distortion of lower symmetry was looked for, except any that an order of spins or orbitals brings, so the crystal may be unstable against one.", "The hull is built from a list of measured and predicted phases of these elements, in the same method. Most of those were relaxed by a learned potential and then loosely by DFT, which in a few left the potential's cell as it was.", "In our tests the cohesive energies of 22 transition metals missed by 0.4 eV per atom on average, and a compound carries its elements' errors in proportion.", "The states at the Fermi level are averaged over about 0.1 eV.", "The formation energy is relative to fcc Ca, double hcp La and ferromagnetic fcc Ni.", "r²SCAN+rVV10 can give a metal moments that are too large, or that the real one lacks, and can choose the wrong order."], "caution": "Some of these results are doubtful; see the notes after them.", "structure": {"cell": {"a": 3.774, "b": 7.025, "c": 13.066}, "sites": [["Ca", "4i", 0, 0, 0.2666], ["La", "4g", 0, 0.2429, 0], ["Ni", "4j", 0.5, 0, 0.097]], "relaxed_in": "r²SCAN+rVV10", "before_relaxation": {"source": "a calculated one from the Alexandria database", "space_group": "Immm", "cell": {"a": 3.847, "b": 7.12, "c": 12.893}, "sites": [["Ca", "4i", 0, 0, 0.2705], ["La", "4g", 0, 0.2373, 0], ["Ni", "4j", 0.5, 0, 0.1015]]}}, "values": {"formation_energy_eV_per_atom": -0.078, "energy_above_hull_meV_per_atom": 90, "cohesive_energy_eV_per_atom": 3.86, "band_gap_eV": 0.0, "states_at_fermi_level_per_eV_per_atom": 0.74, "unenhanced_sommerfeld_coefficient_mJ_per_K2_per_mol_of_atoms": 1.75, "density_g_per_cm3": 4.56, "volume_Å3_per_atom": 28.87, "magnetic_order": "ferromagnetic", "kind_of_order_is_decided_in_this_method": false, "net_moment_μB_per_formula_unit": 0.5, "dimensions_of_bonding": 2, "is_polar": false, "nearest_neighbours_Å": {"Ni–Ni": 2.54, "La–Ni": 2.84, "Ca–Ni": 2.91}, "neighbours": {"Ca": "2 Ni at 2.91 Å (81° apart) and 2 Ca at 3.77 Å", "La": "4 Ni at 2.84 Å and 4 La (1 at 3.41, 1 at 3.61 and 2 at 3.77 Å)", "Ni": "1 Ni at 2.54 Å, 4 La at 2.84 Å and 2 Ca at 2.91 Å"}, "shortest_distances_of_other_pairs_Å": {"Ca–La": 3.88}, "lowest_mixture_of_other_formulas": [{"formula": "LaNi", "space_group": "Cmcm", "share_of_atoms": 0.667, "formation_energy_eV_per_atom": -0.251, "structure_is_from": "the Materials Project"}, {"formula": "Ca", "share_of_atoms": 0.333}], "energy_above_that_mixture_meV_per_atom": 90}, "notes_on_the_results": {"notes": ["A rougher run with slight opposed spins ended close enough in energy to parallel spins that those may not be the lowest, so the kind of order isn't decided.", "The strongest bonds, judged by their lengths, form layers, and the shortest contact between those is Ca–Ni at 3.94 Å.", "Another structure of this formula, one from Alexandria in space group Cmcm, lies 78 meV per atom below the crystal. That structure has a formation energy of −0.156 eV per atom and 29.1 Å³ per atom, and is listed with 6 atoms in its primitive cell. On its own mesh of k-points, that structure's gap is zero in r²SCAN+rVV10."]}, "run_times": {"relaxation_and_ground_state": ["The learned potential PET-OMat, first guess at the structure, which DFT may not use (6 atoms): 6 s on 4 vCPUs (AMD EPYC).", "r²SCAN+rVV10 single point, 7 runs (6 atoms): from 8 s (192 k-points, light settings) to 2.5 min (192 k-points, spin-polarised, light settings) on 4 vCPUs (Intel Xeon), summing to 6.0 min.", "r²SCAN+rVV10 single point, 5 runs (spin-polarised): from 14 s (12 atoms, 96 k-points, light settings) to 50 s (6 atoms, 540 k-points) on 16 vCPUs (Intel Xeon), summing to 2.3 min.", "r²SCAN+rVV10 relaxation, 2 runs (6 atoms, 240 k-points): 11 s (6 steps) and 40 s (spin-polarised, 5 steps) on 16 vCPUs (Intel Xeon).", "r²SCAN+rVV10 single point with band energies (6 atoms, 540 k-points, bands at 210 k-points, spin-polarised): 28 s on 16 vCPUs (Intel Xeon).", "Together these used 83 vCPU-minutes."]}}